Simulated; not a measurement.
{"formula": "Sc3FePd2", "space_group": "P4/mmm", "property": "magnetic ground state among collinear orders", "method": {"name": "r²SCAN", "program": "dft", "known_error": "On metals of V to Ni other than oxides and halides in our tests, it told rightly whether a magnet has a net moment or is an antiferromagnet in 82 of 96, made strong magnets' net moments 14% too large on average, and gave moments to 13 of 22 that have no magnetic order. Its competing phases and elements may have used any of our builds. Put on one zero, their energies agreed within 0.13 meV per atom in nine of ten, but about one magnetic run in fifty ended in another state."}, "notes": ["The moments are spins alone, and a site's is that within a sphere whose radius is about 0.4 of its atom's shortest bond.", "A label such as Sc2 counts that element's sites, in the structure's order.", "Moments that are too large can reverse the polarisation's sign, as they do in iron.", "r²SCAN puts the magnetic metals Cr, Fe and Co too low in energy beside many of their compounds, so one that has been made can seem unstable, most of all where that element is among its competing phases.", "In our tests r²SCAN made most magnetic metals' net moments too large, a few by over half. A weak moment can be several times too large, and even a large one may not be real."], "caution": "Some of these results are doubtful; see the notes after them.", "structure": {"cell": {"a": 3.264, "c": 9.772}, "sites": [["Sc", "1a", 0, 0, 0], ["Sc", "2g", 0, 0, 0.3414], ["Fe", "1d", 0.5, 0.5, 0.5], ["Pd", "2h", 0.5, 0.5, 0.1639]], "relaxed_in": "r²SCAN", "starting_structure": "a calculated one from the Alexandria database"}, "values": {"magnetic_order": "ferromagnetic", "kind_of_order_is_decided_in_this_method": true, "net_moment_μB_per_formula_unit": 1.21, "magnetisation_T": 0.14, "site_moments_μB": {"Sc2": -0.31, "Fe": 2.29, "Pd": 0.03}, "spin_polarisation_at_fermi_level_percent": -28, "list_of_orders": [{"order": "parallel spins", "energy_meV_per_magnetic_atom": 0}, {"order": "spins opposed in none of the Fe–Fe pairs at 3.27 Å, none at 4.62 Å and half at 9.74 Å", "energy_meV_per_magnetic_atom": 15.9}, {"order": "spins opposed in none of the Fe–Fe pairs at 3.27 Å, none at 4.62 Å and all at 9.74 Å", "energy_meV_per_magnetic_atom": 37}, {"order": "spins opposed in half of the Fe–Fe pairs at 3.27 Å, all at 4.62 Å and none at 9.74 Å", "energy_meV_per_magnetic_atom": 70}, {"order": "spins opposed in all of the Fe–Fe pairs at 3.27 Å, none at 4.62 Å and none at 9.74 Å (1.4 μB on Fe)", "energy_meV_per_magnetic_atom": 117}]}, "ground_state": {"method": "r²SCAN", "program": "dft", "energy_above_hull_meV_per_atom": 68}, "notes_on_the_results": {"notes": ["By their coarse meshes of k-points, the list's energies can be several meV off.", "The polarisation is averaged over about 0.1 eV, and is negative since it favours the minority spin.", "The opposed moments on Sc are too small to count in the order's name, and over 0.5 μB they would make it ferrimagnetic.", "This is the lowest state found from 14 collinear starts. The list's distances and energies, per Fe, are from rougher runs with fewer k-points, on the structure relaxed from parallel spins. With the two compared states relaxed and with the full k-points, the best other state of short period (spins opposed in none of the pairs at 3.27 Å, none at 4.62 Å and all at 9.74 Å) lies 30 meV per Fe higher. An order that turns over less often, as with two layers up and two down, or unevenly, as with one spin in four, lies closer to parallel spins, at +17.4 meV per Fe with the full k-points, but isn't counted as the best other state. The list leaves out further states, from +98 up."]}}